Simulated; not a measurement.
{"formula": "CoSe2", "space_group": "Pa-3", "property": "sound speeds, the Debye temperature, and rough estimates of the thermal conductivity", "method": {"name": "Christoffel's equation for sound, starting from the crystal as relaxed in r²SCAN", "program": "dft", "run_in": "r²SCAN", "by_quantity": ["Debye temperature, longitudinal speed of sound, transverse speed of sound: r²SCAN, from the elastic constants"], "in_general": "The elastic constants, from strained cells in the ground state's own method, give the speeds and the Debye temperature. Cahill's model gives the conductivity of a glass, and Slack's formula a rough one for the crystal, with no scattering calculated and the anharmonicity guessed from Poisson's ratio. In our test on 51 measured crystals, with r²SCAN's elastic constants, Slack's was typically off by a factor of 2.6, either way. The ground state's own program gives the stresses. Our own scripts fit the elastic constants to them, and apply the published formulas.", "caveats": ["The ground state's runs didn't search the filling of the open d or f shell, so a state of lower energy, perhaps with a gap, may have been missed."]}, "structure": {"cell": {"a": 5.886}, "sites": [["Co", "4a", 0, 0, 0], ["Se", "8c", 0.381, 0.381, 0.381]], "relaxed_in": "r²SCAN", "starting_structure": "a measured one from the Crystallography Open Database"}, "values": {"longitudinal_sound_speed_of_a_polycrystal_in_km/s": 4.86, "shear_sound_speed_of_a_polycrystal_in_km/s": 2.81, "Debye_mean_of_the_sound_speeds_in_km/s": 3.12, "highest_sound_speed_in_any_direction_in_km/s": 4.9, "lowest_sound_speed_in_any_direction_in_km/s": 2.73, "acoustic_impedance_of_a_polycrystal_in_MRayl": 34.3, "Debye_temperature_from_the_elastic_constants_in_K": 361, "least_lattice_thermal_conductivity_at_300_K_by_Cahill's_model_in_W/(m_K)": 0.81, "lattice_thermal_conductivity_at_300_K_by_Slack's_formula_in_W/(m_K)": null}, "notes_on_the_results": {"notes": ["Sound, from the elastic constants by the DFT code's r²SCAN: in a polycrystal 4.86 km/s lengthwise and 2.81 in shear, from a bulk modulus of 92.5 GPa, a shear modulus of 55.7 GPa and a density of 7.07 g/cm³. Its acoustic impedance is 34.3 MRayl.", "The three waves' speeds in km/s are 4.80, 2.86 and 2.86 along a. Over all directions they range from 2.73 to 4.90.", "Debye temperature: 361 K, from a mean speed of 3.12 km/s, which is over the single crystal's directions and weights the slowest waves most.", "Cahill's model gives 0.81 W/(m K) at 300 K for the conductivity that its lattice would have as a glass, which is roughly the least that it could have.", "In r²SCAN it is a metal, whose electrons carry and scatter heat, so Slack's estimate is left out."]}, "run_times": {"this_calculation": ["r²SCAN relaxation in a fixed cell for the elastic constants, 3 runs (12 atoms, 12×12×12 k-mesh, spin-polarised): from 57 s (2 steps) to 9.2 min (4 steps) on 16 vCPUs (AMD EPYC), summing to 19 min."]}}